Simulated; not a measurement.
{"formula": "CeIrSn", "space_group": "P-62m", "property": "electric field gradients and quadrupole couplings", "method": {"name": "r²SCAN", "program": "dft", "known_error": "These runs use the DFT code's usual PAW data, as the ground state did."}, "notes": ["The gradients are for atoms at rest. Vzz is the tensor's principal value of largest size. A coupling is the size of eQVzz/h, for the isotope's tabulated quadrupole moment Q (Stone, IAEA, INDC(NDS)-0833, 2021). A site's number counts its element's sites in the structure's order.", "Spin–orbit coupling is left out, which can move the gradients at and beside Ce, Ir and Sn. In our tests it moved some heavy elements' by next to nothing, and Bi's in Bi₂Se₃ by over half.", "The remaining notes are on the crystal's structure and ground state.", "r²SCAN leaves the 4f electron of trivalent Ce at the Fermi level, which can make an insulator a metal. A partly filled 4f shell has several states in r²SCAN, and a calculation can end in one that is up to 0.1 eV per atom above the lowest.", "r²SCAN can give a metal moments that are too large, or that the real one lacks, and can choose the wrong order."], "caution": "Some of these results are doubtful; see the notes after them.", "values": {"sites": {"Ce": {"Vzz_1e21_V_per_m2": null}, "Ir1": {"Vzz_1e21_V_per_m2": 5.6, "asymmetry": 0.54, "Vzz_axis": "along c", "isotope": "191Ir", "quadrupole_coupling_size_MHz": 110, "highest_NQR_line_MHz": 57.9}, "Ir2": {"Vzz_1e21_V_per_m2": 49.7, "asymmetry": 0.07, "Vzz_axis": "along c", "isotope": "191Ir", "quadrupole_coupling_size_MHz": 980, "highest_NQR_line_MHz": 490}, "Sn": {"Vzz_1e21_V_per_m2": -6.7, "asymmetry": 0.86}}}, "structure": {"cell": {"a": 7.466, "c": 4.075}, "sites": [["Ce", "3f", 0.414, 0, 0], ["Ir", "1a", 0, 0, 0], ["Ir", "2d", "1/3", "2/3", 0.5], ["Sn", "3g", 0.7483, 0, 0.5]], "relaxed_in": "r²SCAN", "starting_structure": "a calculated one from the Materials Project"}, "ground_state": {"method": "r²SCAN", "program": "dft", "energy_above_hull_meV_per_atom": 0, "magnetic_order": "antiferromagnetic", "kind_of_order_is_decided_in_this_method": false}, "notes_on_the_results": {"notes": ["In 10²¹ V/m², Vzz comes out as −9.94 (asymmetry 0.11) at Ce. That isn't given as a value, since the f shell may be partly filled, and this calculation can't be relied on for which of its orbitals are filled.", "By Löwdin's projections in the DFT code, Ir1's d orbitals hold 8.09 electrons, and dxy + dx²−y² − (dxz + dyz)/2 − dz² is +0.10, with z along the axis of Vzz; Ir2's d orbitals hold 8.06 electrons, and dxy + dx²−y² − (dxz + dyz)/2 − dz² is +0.01, with z along the axis of Vzz. These counts move charge from anions to cations, so they compare only between sites with like neighbours, and to about 0.03 electron. A positive imbalance makes Vzz more positive, but uneven p orbitals, which aren't counted, often outweigh it.", "The gradient at Ir1 and Ir2 is less sure than the known error says.", "At Sn, a coarser mesh of k-points may change the gradient by up to a quarter, or by 0.04 × 10²¹ V/m² where it is small.", "The gradients are those of the magnetic state, whose order, uneven filling of the orbitals or slight distortion can give a site a gradient or an asymmetry that the structure's symmetry forbids. Where it makes a site's atoms differ, the largest is given. Vzz runs from −9.94 to −5.16 at Ce and from −6.70 to −6.06 at Sn. An NQR line leaves out the hyperfine field of that order, which would split it.", "Where the asymmetry is near 1, Vzz's sign and axis say little.", "The remaining notes are on the crystal's structure and ground state.", "Learned potentials relaxed some other structures of this formula and put them higher, and DFT didn't calculate them, so one may still be lower.", "The magnetic order is undecided, since the states that were compared may fill their orbitals differently.", "In its magnetic order, a distortion shifts atoms by up to 0.06 Å, which is averaged out in the structure that is given."]}, "run_times": {"this_property": ["r²SCAN single point with electric field gradients (18 atoms, 504 k-points, spin-polarised): 3.2 min on 16 vCPUs (Intel Xeon).", "r²SCAN single point with electric field gradients on a coarser k-mesh as a check (18 atoms, 240 k-points, spin-polarised): 4.0 min on 16 vCPUs (Intel Xeon).", "r²SCAN single point (18 atoms, 288 k-points, spin-polarised): 10 min on 16 vCPUs (AMD EPYC).", "Together these used 4.7 vCPU-hours."]}}